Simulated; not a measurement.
{"formula": "WNi12Zn3", "space_group": "P4/mmm", "property": "orbital make-up of the electronic states", "method": {"name": "r²SCAN, with Löwdin's projections of the states", "program": "our DFT code", "known_error": "In our tests on 61 crystals, our DFT code and VASP agreed within 0.05 eV on a centre and 1 point on a share nine times in ten, but another choice of orbitals often changes a share by 10 to 60% of itself, and typically moves a centre by 0.1 eV, or by 0.3 for an early metal's d and 0.7 for a metal's p."}, "notes": ["Our DFT code projects the states on free atoms' orbitals, made orthogonal by Löwdin's method, and our own script averages over energy, so counts and shares are approximate.", "A shell's centre is the mean energy of the middle 80% of its filled states, over all its element's atoms, and its marks are the means around their 10% and 90% points. Its count includes its share of the bonds, so a formally empty shell has one too.", "In our tests against measurement (in arXiv:1505.05245 and arXiv:2007.11150), r²SCAN put the d states of Zn and Cd 1.6 to 3.2 eV too high.", "Energies are from the Fermi level, and states are counted down to −12 eV, or −17 for W 5d and Zn 3d. A shell may have gaps between its marks, so its centre is a mean and needn't be a level. Weight in a distant band can pull a mark far out, and the centre too.", "Densities of states are of both spins, and are converged to about 5%, except beside narrow peaks and in dips. Those at the Fermi level are averaged over about 0.1 eV, so beside a steep edge they take in its tail.", "The rest of the states lies in shells that aren't named, such as most elements' outer s, or in no orbital, as between the atoms. Most metals' empty p shells aren't projected on, so their neighbours' counts and shares take in part of that weight.", "These states are calculated without spin–orbit coupling, which would split W 5d.", "The remaining notes are on the crystal's structure and ground state.", "r²SCAN can give a metal moments that are too large, or that the real one lacks, and can choose the wrong order."], "caution": "The crystal's structure or ground state is in some doubt; see the notes after the results.", "structure": {"cell": {"a": 3.556, "c": 14.113}, "sites": [["W", "1a", 0, 0, 0], ["Ni", "1c", 0.5, 0.5, 0], ["Ni", "1d", 0.5, 0.5, 0.5], ["Ni", "2h", 0.5, 0.5, 0.2511], ["Ni", "4i", 0, 0.5, 0.1251], ["Ni", "4i", 0, 0.5, 0.3758], ["Zn", "1b", 0, 0, 0.5], ["Zn", "2g", 0, 0, 0.2533]], "relaxed_in": "r²SCAN", "starting_structure": "a calculated one from the Alexandria database"}, "values": {"filled_shells": {"W 5d": {"electrons_per_atom": 5.1, "centre_eV": -4.01, "lower_mark_eV": -5.8, "upper_mark_eV": -1.4}, "Ni 3d": {"electrons_per_atom": 8.9, "centre_eV": -2.03, "lower_mark_eV": -3.9, "upper_mark_eV": -0.7}, "Zn 3d": {"electrons_per_atom": 10.0, "centre_eV": -7.27, "lower_mark_eV": -7.5, "upper_mark_eV": -6.5}}, "states_at_the_fermi_level_per_eV_per_atom": 0.59, "mean_states_per_eV_per_atom_in_ranges_from_the_fermi_level": {"−1.5 to 0 eV": 1.76, "−0.3 to 0 eV": 0.6, "0 to 0.3 eV": 0.58, "0 to 1.5 eV": 0.59}, "shares_at_the_fermi_level_percent": {"Ni 3d": 79, "W 5d": 5, "Zn 3d": 1, "the rest": 15}, "states_at_the_fermi_level_per_eV_per_atom_of_its_element": {"W 5d": 0.44, "Ni 3d": 0.62, "Zn 3d": 0.016}}, "ground_state": {"method": "r²SCAN", "program": "our DFT code", "energy_above_hull_meV_per_atom": 13, "magnetic_order": "antiferromagnetic", "kind_of_order_is_decided_in_this_method": false}, "notes_on_the_results": {"notes": ["Within 1.5 eV of the Fermi level the density of states, per eV and atom and averaged over about 0.1 eV, is highest (2.54) at −1.30 eV. Within 1.5 eV of the Fermi level it is lowest (0.45) at the upper end of that range.", "The remaining notes are on the crystal's structure and ground state.", "The magnetic order is undecided, since the lowest states are too close to rank with confidence."]}, "run_times": {"this_property": ["Our DFT code, r²SCAN single point with density of states (32 atoms, 300 k-points, 972-point k-mesh for the density of states, spin-polarised): 7.8 min on 16 vCPUs (Intel Xeon)."]}}